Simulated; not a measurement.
{"formula": "Ru2O5", "space_group": "C2/m", "property": "quasiparticle band gap", "method": {"name": "G₀W₀ from r²SCAN, without phonons or spin–orbit coupling", "program": "VASP 6.6.1", "known_error": "We have no test on such magnets, and in our tests on 16 magnetic insulators of 3d metals, G₀W₀ from r²SCAN missed the measured gap, mostly an optical one, by 0.35 eV on average and by 1.1 at worst, and was usually too narrow."}, "notes": ["Spin–orbit coupling on Ru could move the gap by tenths of an eV or more, either way.", "VASP gives the quasiparticle levels, in the ground state's magnetic order, and our own scripts extrapolate them in k-points and basis and interpolate them between k-points.", "Coordinates of k are in the reciprocal axes of the conventional cell.", "The remaining notes are on the crystal's structure and ground state.", "r²SCAN can choose the wrong magnetic order, or give one to a crystal that really has none."], "caution": "The crystal's structure or ground state is in some doubt; see the notes after the results.", "values": {"band_gap_eV": 0.74, "gap_type": "indirect", "valence_top_at": "zone-boundary point k = (0.5, 0.5, 0)", "conduction_bottom_at": "near k = (0.8, 0.22, −0.8)", "least_direct_gap_eV": 1.02, "least_direct_gap_at": "zone-boundary point k = (0.5, 0.5, 0)", "numerical_error_eV": 0.08, "band_gap_with_spin_orbit_eV": null, "band_gap_in_r²SCAN_eV": 0.45, "quasiparticle_weight_at_valence_top": 0.67, "quasiparticle_weight_at_conduction_bottom": 0.65}, "structure": {"cell": {"a": 9.386, "b": 3.858, "c": 6.118, "beta": 128.14}, "sites": [["Ru", "4i", 0.087, 0, 0.8009], ["O", "2a", 0, 0, 0], ["O", "4i", 0.141, 0, 0.5435], ["O", "4i", 0.3558, 0, 0.1358]], "relaxed_in": "r²SCAN", "starting_structure": "a calculated one from the Open Quantum Materials Database"}, "ground_state": {"method": "r²SCAN", "program": "our DFT code", "energy_above_hull_meV_per_atom": 91, "band_gap_eV": 0.44, "magnetic_order": "antiferromagnetic"}, "notes_on_the_results": {"notes": ["By their charge within the atoms' spheres, at the nearest k-points that were calculated, the states at the top are 49% Ru d and 39% O p, and those at the bottom 60% Ru d and 26% O p. In these runs r²SCAN's own gap is 0.45 eV. The electrons' permittivity ε∞, in the RPA on r²SCAN's orbitals, is 16.9 on the finest mesh. The quasiparticles' weights Z are 0.67 at the top and 0.65 at the bottom.", "Convergence: meshes of 12 and 24 k-points, with the screening and the empty bands cut off at 100 eV, put the two edge states 0.75 eV apart. Extrapolating the mesh changes that by +0.03 eV, and extrapolating the basis by −0.03 eV. These steps are numerical, and only their sum is G₀W₀'s gap. The basis's effect was found on a coarse mesh, with cutoffs of up to 400 eV, and carried to these states by a fit on their orbitals. The gap's numerical error is about ±0.08 eV, mostly from the k-mesh.", "With spin–orbit coupling and the spins along c, the gap is 0.62 eV. The shifts are those of like states in self-consistent r²SCAN+U, at the edges' k-points and others near them in energy. That run has a U of 4 eV, starts from the collinear filling of the d orbitals, and tries no other. These values with the coupling are unsure, since on Ru the coupling may be strong enough to reorder a shell or to bring another level to the gap, which such shifts would miss.", "The remaining notes are on the crystal's structure and ground state.", "The crystal's relaxation began in space group P-1 with 7 atoms in the primitive cell, and ended within 0.03 Å of the higher symmetry of space group C2/m.", "The crystal lies 91 meV per atom above another structure of this formula, one from Alexandria in space group C2/c.", "The ground state leaves out spin–orbit coupling, which is strong on Ru, and can change or remove the moments, and with them the order and any gap."]}, "run_times": {"this_property": ["Our DFT code, r²SCAN single point with band energies (7 atoms, 480 k-points, bands at 8 k-points, spin-polarised): 67 s on 4 vCPUs (Intel Xeon)."]}}